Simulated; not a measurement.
{"formula": "La12SnGe5", "space_group": "Immm", "property": "magnetic ground state among collinear orders", "method": {"name": "r²SCAN", "program": "dft", "known_error": "On metals with no moment on V to Ni or in an f shell in our tests, it told rightly whether a magnet has a net moment or is an antiferromagnet in 4 of 7, gave moments to 7 of 18 that have no magnetic order, and made weak magnets' moments several times too large. Its competing phases and elements may have used any of our builds. Put on one zero, their energies agreed within 0.13 meV per atom in nine of ten, but about one magnetic run in fifty ended in another state."}, "notes": ["The moments are spins alone, and a site's is that within a sphere whose radius is about 0.4 of its atom's shortest bond.", "A label such as La1 counts that element's sites, in the structure's order.", "The values with spin–orbit coupling rest on a further run, with no atom moved and the spins started along c. All the others leave it out.", "r²SCAN can give a metal moments that are too large, or that the real one lacks, and can choose the wrong order."], "caution": "Some of these results are doubtful; see the notes after them.", "structure": {"cell": {"a": 9.87, "b": 10.283, "c": 11.072}, "sites": [["La", "8l", 0, 0.1957, 0.2669], ["La", "8m", 0.2901, 0, 0.1793], ["La", "8n", 0.2327, 0.3159, 0], ["Sn", "2a", 0, 0, 0], ["Ge", "2c", 0.5, 0.5, 0], ["Ge", "4h", 0, 0.3746, 0.5], ["Ge", "4j", 0.5, 0, 0.3853]], "relaxed_in": "r²SCAN", "starting_structure": "a calculated one from the Alexandria database"}, "values": {"magnetic_order": "antiferromagnetic", "kind_of_order_is_decided_in_this_method": false, "net_moment_μB_per_formula_unit": 0.0, "site_moments_μB": {"La1": [0.25, -0.25], "La2": [0.11, -0.11], "La3": [0.1, -0.1], "Sn": [0.1, -0.1]}, "with_spin_orbit": {"sizes_of_spin_moments_μB": {"La": {"from": 0.1, "to": 0.25}}}, "without_it_on_the_same_k_points": {"sizes_of_spin_moments_μB": {"La": {"from": 0.1, "to": 0.25}}}, "list_of_orders": [{"order": "the ground state's order (spins opposed in none of the La1–La1 pairs at 4.08 Å, half at 5.06 Å, all at 5.12 Å and none at 5.92 Å)", "energy_meV_per_magnetic_atom": -2.5}, {"order": "spins opposed in none of the La1–La1 pairs at 4.08 Å, half at 5.06 Å, all at 5.12 Å and all at 5.92 Å", "energy_meV_per_magnetic_atom": -1.4}, {"order": "spins opposed in none of the La1–La1 pairs at 4.08 Å, all at 5.06 Å, all at 5.12 Å and all at 5.92 Å", "energy_meV_per_magnetic_atom": -1.1}, {"order": "parallel spins", "energy_meV_per_magnetic_atom": 0}, {"order": "spins opposed in all of the La1–La1 pairs at 4.08 Å, all at 5.06 Å, none at 5.12 Å and none at 5.92 Å", "energy_meV_per_magnetic_atom": 1.3}]}, "ground_state": {"method": "r²SCAN", "program": "dft", "energy_above_hull_meV_per_atom": 75}, "notes_on_the_results": {"notes": ["By their coarse meshes of k-points, the list's energies can be several meV off.", "The magnetic order is undecided, since the lowest states are too close to rank with confidence. One of them has a net moment of 3.3 μB per formula unit, and the values are for another. Spins are parallel out to 4.02 Å, and opposed in half of the La1–La1 pairs at 5.07 Å and in all at 5.16 Å. The spins form (101) layers 3.4 to 3.9 Å apart, two up and two down.", "This is the lowest state found from 18 collinear starts. The list's distances and energies, per magnetic atom, are from rougher runs with fewer k-points, on the structure relaxed from parallel spins. With the two compared states relaxed and with the full k-points, this state lies 3.8 meV per magnetic atom below parallel spins. The list leaves out further states, from +3.1 up. The atoms that count as magnetic here are 1/3 of the La.", "In its magnetic order, a distortion shifts atoms by up to 0.01 Å, which is averaged out in the structure that is given."]}}